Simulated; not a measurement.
{"formula": "Ca2Mn2Si2C", "space_group": "I4/mmm", "property": "optical response and colour of a metal", "method": {"name": "r²SCAN+rVV10", "program": "dft", "known_error": "In our tests on 21 metals, its reflectance near 633 nm missed the measured one by 4 percentage points in the median, but by 19 to 28 in copper, TiN and AuAl₂, and in an earlier test by 38 in VN."}, "notes": ["The spectrum is that of independent particles, without local fields or spin–orbit coupling. The free electrons' damping isn't calculated, but taken as 0.1 eV. The transitions between bands are smeared by 0.1 eV, and their lifetimes, which would smooth peaks and dips, are left out.", "A reflectance is a flat surface's at normal incidence, and the colour is that of its mirror reflection in daylight. They and ε are means over polarisations. The film is free-standing and has that mean ε, and the sunlight is AM1.5G. The sphere is far smaller than the wavelength, and a value for a range is a mean over photon energy. The dip is the lowest clear local minimum from 390 to 750 nm, and its place is only rough.", "These are the figures of the magnetic order that is given, and can change much with that order. The plasma energy and colour can be far off if the moments are false.", "The lowest plasmon is taken as the first energy at which ε₁ rises through zero with an ε₂ under 2, or under 5 if that zero is sharp. The strongest peak of energy loss can lie far higher. Over 8 eV ε₁ often grazes zero, so the plasmon can be many eV wide, and another zero could have counted. Its energy hasn't been tested against measurement.", "The remaining notes are on the crystal's structure and ground state.", "r²SCAN+rVV10 can give a metal moments that are too large, or that the real one lacks, and can choose the wrong order."], "caution": "The crystal's structure or ground state is in some doubt; see the notes after the results.", "values": {"unscreened_plasma_energy_of_free_electrons_eV": 1.82, "least_unscreened_plasma_energy_over_polarisations_eV": 1.55, "polarisation_of_plasmon_and_onset": "across c", "lowest_plasmon_eV": 14.72, "interband_onset_eV": null, "reflectance_percent": {"450 nm": 45, "550 nm": 47, "633 nm": 46, "650 nm": 46}, "permittivity_at_633_nm": {"ε1": 2.6, "ε2": 15}, "dip_in_reflectance": {"wavelength_nm": 410, "reflectance_percent": 42}, "interband_ε2": {"0.5 eV": 48, "0.75 eV": 39, "1 eV": 35, "1.25 eV": 24, "1.5 eV": 17, "2 eV": 15, "3 eV": 11, "5 eV": 6.6}, "colour_CIELAB": {"L*": 74, "a*": -2, "b*": 2, "C*": 2}, "sunlight_absorbed_by_an_opaque_piece_percent": 49, "daylight_through_a_10_nm_film_percent": 31, "width_of_hyperbolic_range_eV": 0.0, "absorption_of_a_small_sphere_in_water_um2_per_um3": {"400 to 700 nm": 17, "700 to 1350 nm": 6.7}, "mean_interband_ε2_from_800_to_2500_nm": 32}, "structure": {"cell": {"a": 4.037, "c": 14.911}, "sites": [["Ca", "4e", 0, 0, 0.1691], ["Mn", "4c", 0, 0.5, 0], ["Si", "4e", 0, 0, 0.3896], ["C", "2a", 0, 0, 0]], "relaxed_in": "r²SCAN+rVV10", "starting_structure": "a calculated one from the Alexandria database"}, "ground_state": {"method": "r²SCAN+rVV10", "program": "dft", "energy_above_hull_meV_per_atom": 121, "magnetic_order": "antiferromagnetic", "kind_of_order_is_decided_in_this_method": false}, "notes_on_the_results": {"notes": ["The free electrons' plasma energy is 1.82 eV (1.9 across c and 1.5 along c). The plasmon is given for light polarised across c, where the crystal conducts best. That polarisation's ε₁ first rises through zero at 0.18 eV, but with an ε₂ of 107 that is too damped to count as a plasmon. The lowest zero that is sharp, or has little loss, is the plasmon at 14.72 eV.", "For light polarised across c, the ε₂ of the transitions between bands is already over 1 at 0.3 eV, the lowest energy that is looked at, so no onset is given. A clear window, in which it stays under 1 just above the plasmon, is looked for only where the plasmon lies under 5 eV.", "At 633 nm, by axis, ε is 1.4 + 17i across c and 4.8 + 10i along c. Depending on the polarisation, it reflects 50% across c and 37% along c, a contrast of 13 points.", "Between 0.5 and 5 eV, a small sphere of it in water absorbs with its most prominent peak at 3.91 eV, where its cross-section for each volume is 66 μm² per μm³ and ε is −2.2 + 5.4i for the polarisation that absorbs most. The sphere's plasmon needs ε₁ near −3.5 and a small ε₂.", "From 1.06 eV to 1.58 eV, ε₁ is negative for one polarisation and positive for another, and that is the widest of several such stretches. But to count as hyperbolic it has to be larger in size than ε₂ in both, and no such range is 0.05 eV wide. Within that stretch it comes nearest at 1.13 eV, where ε is −3.0 + 33i across c and 2.3 + 24i along c.", "The remaining notes are on the crystal's structure and ground state.", "The crystal's strongest bonds, judged by their lengths, formed layers before its relaxation, and now form a three-dimensional network.", "The magnetic order is undecided, since the lowest states are too close to rank with confidence."]}, "run_times": {"this_property": ["r²SCAN+rVV10 single point with independent-particle optics (14 atoms, 392 k-points, 175 bands, k·p interpolation between the k-points, spin-polarised): 84 s on 16 vCPUs (Intel Xeon)."]}}